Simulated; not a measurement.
{"series": "A free film of polar orthorhombic (Pca2₁) Hf0.5Zr0.5O2 with (011) faces, 8 layers of cations thick, at its crystal's own lattice, with n × (H2O taken up) on each face of the cell, with 1 × (H⁺ taken off on the polarisation's positive face and H⁺ added on its negative one) in the cell", "what_changes": "the number n", "about": "These values are gathered from the members' own records, and the series may have further members that aren't given here. A pair of members is compared in the methods that have both. The methods disagree on it if two put it in opposite orders, each by more than any stated margin, and it's otherwise too close to tell if one is within that margin. Signs are counted likewise. A percentage is null where the mean size is within the margin. Agreement between methods doesn't show that they're right.", "quantities": [{"quantity": "the mean surface energy of its two faces, against free H2O at 0 K, in J/m²", "methods_and_checks": ["Single points, in VASP unless another code is named, on r²SCAN+rVV10 structures that the learned potential PET-MAD searched, at 0 K with static nuclei. One-shot HSE06 is HSE06's energy and levels on r²SCAN+rVV10's orbitals, without self-consistency. It hasn't been checked against measurements. A search with twice the effort, from another seed, found a lower form, by over 0.02 J/m², in 3 of 34 films with an ending or moved ions that keep their phase. The largest gain was 0.09 J/m², or 8% of their mean surface energy. The records give the forms so found, but a film with no such start may have missed as much."], "members": [{"member": "n = 1", "note": "The bare film that its change counts from is only metastable, 0.35 J/m² over one that has left the phase, in r²SCAN+rVV10.", "r²SCAN+rVV10": 1.025, "r²SCAN": 0.833, "PBEsol": 0.751, "LDA": 0.827, "one-shot HSE06": 0.769}, {"member": "n = 2", "note": "The bare film that its change counts from lies on another cut of the crystal, so that change includes rearranging the film from one cut to the other. The bare film that its change counts from is only metastable, 0.35 J/m² over one that has left the phase, in r²SCAN+rVV10.", "r²SCAN+rVV10": 0.396, "r²SCAN": 0.258, "PBEsol": 0.208, "LDA": 0.146, "one-shot HSE06": 0.253}, {"member": "n = 3", "note": "The bare film that its change counts from is only metastable, 0.35 J/m² over one that has left the phase, in r²SCAN+rVV10. Some of its molecules are on no cation, and its levels depend on how those are turned, so they aren't compared.", "r²SCAN+rVV10": -0.113, "r²SCAN": -0.17, "PBEsol": -0.251, "LDA": -0.512, "one-shot HSE06": -0.074}, {"member": "n = 4", "note": "The bare film that its change counts from is only metastable, 0.35 J/m² over one that has left the phase, in r²SCAN+rVV10. Some of its molecules are on no cation, and its levels depend on how those are turned, so they aren't compared.", "r²SCAN+rVV10": -0.454, "r²SCAN": -0.453, "PBEsol": -0.578, "LDA": -1.02, "one-shot HSE06": -0.285}], "agreement": {"margin": 0.02, "all methods": {"on_each_member's_sign": {"agree": 4, "disagree": 0}, "on_each_pair's_order": {"agree": 6, "disagree": 0}}, "r²SCAN against r²SCAN+rVV10": {"on_each_member's_sign": {"agree": 4, "disagree": 0}, "on_each_pair's_order": {"agree": 6, "disagree": 0}, "mean_difference": -0.0965, "mean_absolute_difference_as_percent_of_the_mean_size": 19.5, "mean_absolute_difference_in_changes_between_members_as_percent_of_their_mean_size": 13.3}, "PBEsol against r²SCAN+rVV10": {"on_each_member's_sign": {"agree": 4, "disagree": 0}, "on_each_pair's_order": {"agree": 6, "disagree": 0}, "mean_difference": -0.181, "mean_absolute_difference_as_percent_of_the_mean_size": 36.4, "mean_absolute_difference_in_changes_between_members_as_percent_of_their_mean_size": 10.1}, "LDA against r²SCAN+rVV10": {"on_each_member's_sign": {"agree": 4, "disagree": 0}, "on_each_pair's_order": {"agree": 6, "disagree": 0}, "mean_difference": -0.353, "mean_absolute_difference_as_percent_of_the_mean_size": 71.1, "mean_absolute_difference_in_changes_between_members_as_percent_of_their_mean_size": 25.3}, "one-shot HSE06 against r²SCAN+rVV10": {"on_each_member's_sign": {"agree": 4, "disagree": 0}, "on_each_pair's_order": {"agree": 6, "disagree": 0}, "mean_difference": -0.0477, "mean_absolute_difference_as_percent_of_the_mean_size": 30.5, "mean_absolute_difference_in_changes_between_members_as_percent_of_their_mean_size": 29.5}}}, {"quantity": "the film's energy over the compound's usual crystal, against free H2O at 0 K, in meV per cation", "methods_and_checks": ["Single points, in VASP unless another code is named, on r²SCAN+rVV10 structures that the learned potential PET-MAD searched, at 0 K with static nuclei. One-shot HSE06 is HSE06's energy and levels on r²SCAN+rVV10's orbitals, without self-consistency. It hasn't been checked against measurements. A search with twice the effort, from another seed, found a lower form, by over 0.02 J/m², in 3 of 34 films with an ending or moved ions that keep their phase. The largest gain was 0.09 J/m², or 8% of their mean surface energy. The records give the forms so found, but a film with no such start may have missed as much."], "members": [{"member": "n = 1", "note": "The bare film that its change counts from is only metastable, 0.35 J/m² over one that has left the phase, in r²SCAN+rVV10.", "r²SCAN+rVV10": 338.5, "r²SCAN": 298.2, "PBEsol": 274.7, "LDA": 285.2, "one-shot HSE06": 291.1}, {"member": "n = 2", "note": "The bare film that its change counts from lies on another cut of the crystal, so that change includes rearranging the film from one cut to the other. The bare film that its change counts from is only metastable, 0.35 J/m² over one that has left the phase, in r²SCAN+rVV10.", "r²SCAN+rVV10": 154.5, "r²SCAN": 130.0, "PBEsol": 115.9, "LDA": 86.1, "one-shot HSE06": 140.2}, {"member": "n = 3", "note": "The bare film that its change counts from is only metastable, 0.35 J/m² over one that has left the phase, in r²SCAN+rVV10. Some of its molecules are on no cation, and its levels depend on how those are turned, so they aren't compared.", "r²SCAN+rVV10": 5.7, "r²SCAN": 4.8, "PBEsol": -18.1, "LDA": -106.4, "one-shot HSE06": 44.5}, {"member": "n = 4", "note": "The bare film that its change counts from is only metastable, 0.35 J/m² over one that has left the phase, in r²SCAN+rVV10. Some of its molecules are on no cation, and its levels depend on how those are turned, so they aren't compared.", "r²SCAN+rVV10": -94.1, "r²SCAN": -77.9, "PBEsol": -113.9, "LDA": -255.1, "one-shot HSE06": -17.2}], "agreement": {"margin": 3.0, "all methods": {"on_each_member's_sign": {"agree": 3, "disagree": 1}, "on_each_pair's_order": {"agree": 6, "disagree": 0}}, "r²SCAN against r²SCAN+rVV10": {"on_each_member's_sign": {"agree": 4, "disagree": 0}, "on_each_pair's_order": {"agree": 6, "disagree": 0}, "mean_difference": -12.4, "mean_absolute_difference_as_percent_of_the_mean_size": 13.8, "mean_absolute_difference_in_changes_between_members_as_percent_of_their_mean_size": 13.3}, "PBEsol against r²SCAN+rVV10": {"on_each_member's_sign": {"agree": 3, "disagree": 1}, "on_each_pair's_order": {"agree": 6, "disagree": 0}, "mean_difference": -36.5, "mean_absolute_difference_as_percent_of_the_mean_size": 24.6, "mean_absolute_difference_in_changes_between_members_as_percent_of_their_mean_size": 10.1}, "LDA against r²SCAN+rVV10": {"on_each_member's_sign": {"agree": 3, "disagree": 1}, "on_each_pair's_order": {"agree": 6, "disagree": 0}, "mean_difference": -98.7, "mean_absolute_difference_as_percent_of_the_mean_size": 66.6, "mean_absolute_difference_in_changes_between_members_as_percent_of_their_mean_size": 25.4}, "one-shot HSE06 against r²SCAN+rVV10": {"on_each_member's_sign": {"agree": 4, "disagree": 0}, "on_each_pair's_order": {"agree": 6, "disagree": 0}, "mean_difference": 13.5, "mean_absolute_difference_as_percent_of_the_mean_size": 29.9, "mean_absolute_difference_in_changes_between_members_as_percent_of_their_mean_size": 29.4}}}, {"quantity": "the film's gap, in eV", "methods_and_checks": ["Single points, in VASP unless another code is named, on r²SCAN+rVV10 structures that the learned potential PET-MAD searched, at 0 K with static nuclei. One-shot HSE06 is HSE06's energy and levels on r²SCAN+rVV10's orbitals, without self-consistency. The crystals' ionisation energies in HSE06, one-shot or self-consistent, against 9 from photoemission on oxides and GaN: 7% off on average (our mark is 10%), and 3 are too large in size; the changes between them are 71% off (mark 50%), and 24 of 27 go the right way. This missed our marks. A search with twice the effort, from another seed, found a lower form, by over 0.02 J/m², in 3 of 34 films with an ending or moved ions that keep their phase. The largest gain was 0.09 J/m², or 8% of their mean surface energy. The records give the forms so found, but a film with no such start may have missed as much. With hydrogen on the faces, the levels depend on which of several nearly tied arrangements is lowest. In 33 of our first 94 watered films with several forms, those within 0.1 eV of each other differed by over 0.5 eV in the vacuum's step, and by up to 1.9 eV, or 30% of an ionisation energy. One-shot gaps are wider than self-consistent ones by 10% in TiO2, 32% in CeO2, and within 5% of them in our other compounds that had both."], "members": [{"member": "n = 1", "note": "The bare film that its change counts from is only metastable, 0.35 J/m² over one that has left the phase, in r²SCAN+rVV10.", "r²SCAN+rVV10": 4.21, "one-shot HSE06": 5.44}, {"member": "n = 2", "note": "The bare film that its change counts from lies on another cut of the crystal, so that change includes rearranging the film from one cut to the other. The bare film that its change counts from is only metastable, 0.35 J/m² over one that has left the phase, in r²SCAN+rVV10.", "r²SCAN+rVV10": 4.44, "one-shot HSE06": 5.7}, {"member": "n = 3", "note": "The bare film that its change counts from is only metastable, 0.35 J/m² over one that has left the phase, in r²SCAN+rVV10. Some of its molecules are on no cation, and its levels depend on how those are turned, so they aren't compared."}, {"member": "n = 4", "note": "The bare film that its change counts from is only metastable, 0.35 J/m² over one that has left the phase, in r²SCAN+rVV10. Some of its molecules are on no cation, and its levels depend on how those are turned, so they aren't compared."}], "agreement": {"margin": 0.05, "one-shot HSE06 against r²SCAN+rVV10": {"on_each_member's_sign": {"agree": 2, "disagree": 0}, "on_each_pair's_order": {"agree": 1, "disagree": 0}, "mean_difference": 1.25, "mean_absolute_difference_as_percent_of_the_mean_size": 28.8, "mean_absolute_difference_in_changes_between_members_as_percent_of_their_mean_size": 13.0}}}, {"quantity": "the crystal's ionisation energy through the film's faces, as their mean, in eV", "methods_and_checks": ["Single points, in VASP unless another code is named, on r²SCAN+rVV10 structures that the learned potential PET-MAD searched, at 0 K with static nuclei. One-shot HSE06 is HSE06's energy and levels on r²SCAN+rVV10's orbitals, without self-consistency. The crystals' ionisation energies in HSE06, one-shot or self-consistent, against 9 from photoemission on oxides and GaN: 7% off on average (our mark is 10%), and 3 are too large in size; the changes between them are 71% off (mark 50%), and 24 of 27 go the right way. This missed our marks. A search with twice the effort, from another seed, found a lower form, by over 0.02 J/m², in 3 of 34 films with an ending or moved ions that keep their phase. The largest gain was 0.09 J/m², or 8% of their mean surface energy. The records give the forms so found, but a film with no such start may have missed as much. With hydrogen on the faces, the levels depend on which of several nearly tied arrangements is lowest. In 33 of our first 94 watered films with several forms, those within 0.1 eV of each other differed by over 0.5 eV in the vacuum's step, and by up to 1.9 eV, or 30% of an ionisation energy. One-shot gaps are wider than self-consistent ones by 10% in TiO2, 32% in CeO2, and within 5% of them in our other compounds that had both."], "members": [{"member": "n = 1", "note": "The bare film that its change counts from is only metastable, 0.35 J/m² over one that has left the phase, in r²SCAN+rVV10.", "r²SCAN+rVV10": 7.26, "one-shot HSE06": 8.02}, {"member": "n = 2", "note": "The bare film that its change counts from lies on another cut of the crystal, so that change includes rearranging the film from one cut to the other. The bare film that its change counts from is only metastable, 0.35 J/m² over one that has left the phase, in r²SCAN+rVV10.", "r²SCAN+rVV10": 6.71, "one-shot HSE06": 7.47}, {"member": "n = 3", "note": "The bare film that its change counts from is only metastable, 0.35 J/m² over one that has left the phase, in r²SCAN+rVV10. Some of its molecules are on no cation, and its levels depend on how those are turned, so they aren't compared."}, {"member": "n = 4", "note": "The bare film that its change counts from is only metastable, 0.35 J/m² over one that has left the phase, in r²SCAN+rVV10. Some of its molecules are on no cation, and its levels depend on how those are turned, so they aren't compared."}], "agreement": {"margin": 0.05, "one-shot HSE06 against r²SCAN+rVV10": {"on_each_member's_sign": {"agree": 2, "disagree": 0}, "on_each_pair's_order": {"agree": 1, "disagree": 0}, "mean_difference": 0.76, "mean_absolute_difference_as_percent_of_the_mean_size": 10.9, "mean_absolute_difference_in_changes_between_members_as_percent_of_their_mean_size": 0.0}}}, {"quantity": "the energy of the change from the bare film, against free H2O at 0 K, in eV for the whole cell", "methods_and_checks": ["Single points, in VASP unless another code is named, on r²SCAN+rVV10 structures that the learned potential PET-MAD searched, at 0 K with static nuclei. One-shot HSE06 is HSE06's energy and levels on r²SCAN+rVV10's orbitals, without self-consistency. It hasn't been checked against measurements. A search with twice the effort, from another seed, found a lower form, by over 0.02 J/m², in 3 of 34 films with an ending or moved ions that keep their phase. The largest gain was 0.09 J/m², or 8% of their mean surface energy. The records give the forms so found, but a film with no such start may have missed as much."], "members": [{"member": "n = 1", "note": "The bare film that its change counts from is only metastable, 0.35 J/m² over one that has left the phase, in r²SCAN+rVV10.", "r²SCAN+rVV10": -4.723, "r²SCAN": -4.419, "PBEsol": -4.218, "LDA": -4.917, "one-shot HSE06": -4.053}, {"member": "n = 2", "note": "The bare film that its change counts from lies on another cut of the crystal, so that change includes rearranging the film from one cut to the other. The bare film that its change counts from is only metastable, 0.35 J/m² over one that has left the phase, in r²SCAN+rVV10.", "r²SCAN+rVV10": -7.667, "r²SCAN": -7.109, "PBEsol": -6.758, "LDA": -8.102, "one-shot HSE06": -6.467}, {"member": "n = 3", "note": "The bare film that its change counts from is only metastable, 0.35 J/m² over one that has left the phase, in r²SCAN+rVV10. Some of its molecules are on no cation, and its levels depend on how those are turned, so they aren't compared.", "r²SCAN+rVV10": -10.047, "r²SCAN": -9.114, "PBEsol": -8.902, "LDA": -11.182, "one-shot HSE06": -7.999}, {"member": "n = 4", "note": "The bare film that its change counts from is only metastable, 0.35 J/m² over one that has left the phase, in r²SCAN+rVV10. Some of its molecules are on no cation, and its levels depend on how those are turned, so they aren't compared.", "r²SCAN+rVV10": -11.645, "r²SCAN": -10.436, "PBEsol": -10.436, "LDA": -13.561, "one-shot HSE06": -8.986}], "agreement": {"margin": 0.03, "all methods": {"on_each_member's_sign": {"agree": 4, "disagree": 0}, "on_each_pair's_order": {"agree": 6, "disagree": 0}}, "r²SCAN against r²SCAN+rVV10": {"on_each_member's_sign": {"agree": 4, "disagree": 0}, "on_each_pair's_order": {"agree": 6, "disagree": 0}, "mean_difference": 0.751, "mean_absolute_difference_as_percent_of_the_mean_size": 8.8, "mean_absolute_difference_in_changes_between_members_as_percent_of_their_mean_size": 13.4}, "PBEsol against r²SCAN+rVV10": {"on_each_member's_sign": {"agree": 4, "disagree": 0}, "on_each_pair's_order": {"agree": 6, "disagree": 0}, "mean_difference": 0.942, "mean_absolute_difference_as_percent_of_the_mean_size": 11.1, "mean_absolute_difference_in_changes_between_members_as_percent_of_their_mean_size": 10.1}, "LDA against r²SCAN+rVV10": {"on_each_member's_sign": {"agree": 4, "disagree": 0}, "on_each_pair's_order": {"agree": 6, "disagree": 0}, "mean_difference": -0.92, "mean_absolute_difference_as_percent_of_the_mean_size": 10.8, "mean_absolute_difference_in_changes_between_members_as_percent_of_their_mean_size": 25.3}, "one-shot HSE06 against r²SCAN+rVV10": {"on_each_member's_sign": {"agree": 4, "disagree": 0}, "on_each_pair's_order": {"agree": 6, "disagree": 0}, "mean_difference": 1.64, "mean_absolute_difference_as_percent_of_the_mean_size": 19.3, "mean_absolute_difference_in_changes_between_members_as_percent_of_their_mean_size": 29.4}}}, {"quantity": "the mean surface stress, in N/m", "methods_and_checks": ["Single points, in VASP unless another code is named, on r²SCAN+rVV10 structures that the learned potential PET-MAD searched, at 0 K with static nuclei. One-shot HSE06 is HSE06's energy and levels on r²SCAN+rVV10's orbitals, without self-consistency. It hasn't been checked against measurements. A search with twice the effort, from another seed, found a lower form, by over 0.02 J/m², in 3 of 34 films with an ending or moved ions that keep their phase. The largest gain was 0.09 J/m², or 8% of their mean surface energy. The records give the forms so found, but a film with no such start may have missed as much."], "members": [{"member": "n = 1", "note": "The bare film that its change counts from is only metastable, 0.35 J/m² over one that has left the phase, in r²SCAN+rVV10.", "r²SCAN+rVV10": 0.73}, {"member": "n = 2", "note": "The bare film that its change counts from lies on another cut of the crystal, so that change includes rearranging the film from one cut to the other. The bare film that its change counts from is only metastable, 0.35 J/m² over one that has left the phase, in r²SCAN+rVV10.", "r²SCAN+rVV10": 0.38}, {"member": "n = 3", "note": "The bare film that its change counts from is only metastable, 0.35 J/m² over one that has left the phase, in r²SCAN+rVV10. Some of its molecules are on no cation, and its levels depend on how those are turned, so they aren't compared.", "r²SCAN+rVV10": 0.43}, {"member": "n = 4", "note": "The bare film that its change counts from is only metastable, 0.35 J/m² over one that has left the phase, in r²SCAN+rVV10. Some of its molecules are on no cation, and its levels depend on how those are turned, so they aren't compared.", "r²SCAN+rVV10": 0.13}]}, {"quantity": "the vacuum's level beside the polarisation's negative face, over that beside its positive one, in eV", "methods_and_checks": ["Single points, in VASP unless another code is named, on r²SCAN+rVV10 structures that the learned potential PET-MAD searched, at 0 K with static nuclei. One-shot HSE06 is HSE06's energy and levels on r²SCAN+rVV10's orbitals, without self-consistency. It hasn't been checked against measurements. A search with twice the effort, from another seed, found a lower form, by over 0.02 J/m², in 3 of 34 films with an ending or moved ions that keep their phase. The largest gain was 0.09 J/m², or 8% of their mean surface energy. The records give the forms so found, but a film with no such start may have missed as much. With hydrogen on the faces, the levels depend on which of several nearly tied arrangements is lowest. In 33 of our first 94 watered films with several forms, those within 0.1 eV of each other differed by over 0.5 eV in the vacuum's step, and by up to 1.9 eV, or 30% of an ionisation energy."], "members": [{"member": "n = 1", "note": "The bare film that its change counts from is only metastable, 0.35 J/m² over one that has left the phase, in r²SCAN+rVV10.", "r²SCAN+rVV10": -0.26, "r²SCAN": -0.26, "PBEsol": -0.18, "LDA": -0.15}, {"member": "n = 2", "note": "The bare film that its change counts from lies on another cut of the crystal, so that change includes rearranging the film from one cut to the other. The bare film that its change counts from is only metastable, 0.35 J/m² over one that has left the phase, in r²SCAN+rVV10.", "r²SCAN+rVV10": -1.17, "r²SCAN": -1.18, "PBEsol": -1.07, "LDA": -1.03}], "agreement": {"margin": 0.05, "all methods": {"on_each_member's_sign": {"agree": 2, "disagree": 0}, "on_each_pair's_order": {"agree": 1, "disagree": 0}}, "r²SCAN against r²SCAN+rVV10": {"on_each_member's_sign": {"agree": 2, "disagree": 0}, "on_each_pair's_order": {"agree": 1, "disagree": 0}, "mean_difference": -0.005, "mean_absolute_difference_as_percent_of_the_mean_size": 0.7, "mean_absolute_difference_in_changes_between_members_as_percent_of_their_mean_size": 1.1}, "PBEsol against r²SCAN+rVV10": {"on_each_member's_sign": {"agree": 2, "disagree": 0}, "on_each_pair's_order": {"agree": 1, "disagree": 0}, "mean_difference": 0.09, "mean_absolute_difference_as_percent_of_the_mean_size": 12.6, "mean_absolute_difference_in_changes_between_members_as_percent_of_their_mean_size": 2.2}, "LDA against r²SCAN+rVV10": {"on_each_member's_sign": {"agree": 2, "disagree": 0}, "on_each_pair's_order": {"agree": 1, "disagree": 0}, "mean_difference": 0.125, "mean_absolute_difference_as_percent_of_the_mean_size": 17.5, "mean_absolute_difference_in_changes_between_members_as_percent_of_their_mean_size": 3.3}}}, {"quantity": "the polar shift in the film's middle, as a percentage of the crystal's", "methods_and_checks": ["Single points, in VASP unless another code is named, on r²SCAN+rVV10 structures that the learned potential PET-MAD searched, at 0 K with static nuclei. One-shot HSE06 is HSE06's energy and levels on r²SCAN+rVV10's orbitals, without self-consistency. It hasn't been checked against measurements. A search with twice the effort, from another seed, found a lower form, by over 0.02 J/m², in 3 of 34 films with an ending or moved ions that keep their phase. The largest gain was 0.09 J/m², or 8% of their mean surface energy. The records give the forms so found, but a film with no such start may have missed as much. With hydrogen on the faces, the levels depend on which of several nearly tied arrangements is lowest. In 33 of our first 94 watered films with several forms, those within 0.1 eV of each other differed by over 0.5 eV in the vacuum's step, and by up to 1.9 eV, or 30% of an ionisation energy."], "members": [{"member": "n = 1", "note": "The bare film that its change counts from is only metastable, 0.35 J/m² over one that has left the phase, in r²SCAN+rVV10.", "r²SCAN+rVV10": 105.0}, {"member": "n = 2", "note": "The bare film that its change counts from lies on another cut of the crystal, so that change includes rearranging the film from one cut to the other. The bare film that its change counts from is only metastable, 0.35 J/m² over one that has left the phase, in r²SCAN+rVV10.", "r²SCAN+rVV10": 104.0}, {"member": "n = 3", "note": "The bare film that its change counts from is only metastable, 0.35 J/m² over one that has left the phase, in r²SCAN+rVV10. Some of its molecules are on no cation, and its levels depend on how those are turned, so they aren't compared.", "r²SCAN+rVV10": 107.0}, {"member": "n = 4", "note": "The bare film that its change counts from is only metastable, 0.35 J/m² over one that has left the phase, in r²SCAN+rVV10. Some of its molecules are on no cation, and its levels depend on how those are turned, so they aren't compared.", "r²SCAN+rVV10": 106.0}]}]}